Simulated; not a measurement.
{"formula": "MoC", "space_group": "P6_3/mmc", "property": "the elastic constants, and the bulk, shear and Young's moduli, in a hybrid", "method": {"name": "small strains in a hybrid, starting from the crystal as relaxed in r²SCAN0", "program": "dft", "run_in": "r²SCAN0", "as_run": ["There are no reliable elastic constants in r²SCAN0. The stiffness against some strain depends too strongly on the k-mesh. With 243 k-points on the coarse mesh in place of 192, the bulk and shear moduli are 390 and 103 GPa, and single strains' stiffnesses move by up to 58%."], "in_general": "The crystal is strained slightly along each independent direction, in the hybrid that relaxed it and its own magnetic order. Each cell's atoms are relaxed on a coarse k-mesh, and r²SCAN's change of stress on a fine one corrects for that, except in a magnetic or correlated insulator, or where a strain nearly closes r²SCAN's gap. The moduli are Hill's means at 0 K. The DFT code relaxes the crystal and each strained cell's atoms, and gives the stresses. Our own scripts combine them and fit the constants.", "caveats": ["Those differ slightly, which adds to the error of any difference between the runs, and can by itself fail a check."]}, "caution": "Some of these results are doubtful; see the notes after them.", "values": {"bulk_modulus_in_GPa": 387, "shear_modulus_in_GPa": null, "Young's_modulus_in_GPa": null}, "structure": {"cell": {"a": 3.002, "c": 10.463}, "sites": [["Mo", "4f", "1/3", "2/3", 0.6193], ["C", "2a", 0, 0, 0], ["C", "2c", "1/3", "2/3", 0.25]], "relaxed_in": "r²SCAN0", "starting_structure": "a calculated one from the Materials Project"}, "notes_on_the_results": {"notes": ["There are no reliable elastic constants in r²SCAN0. The stiffness against some strain depends too strongly on the k-mesh. With 243 k-points on the coarse mesh in place of 192, the bulk and shear moduli are 390 and 103 GPa, and single strains' stiffnesses move by up to 58%.", "A linear fit to the stresses all the same gives, in GPa, C₁₁ = 619, C₁₂ = 183, C₁₃ = 333, C₃₃ = 559, C₄₄ = 86.4 (atoms relaxed under strains of about 2%, x along a and y in the plane of a and b). Hill's mean of those gives a bulk modulus of 387 GPa and a shear modulus of 129 GPa. These numbers may be far off, and don't count as results.", "Of them, the bulk modulus does hold on both meshes."]}, "run_times": {"this_calculation": ["r²SCAN relaxation in a fixed cell for the elastic constants, 5 runs (8 atoms, 3,388 k-points): from 8 s (2 steps) to 2.2 min (7 steps) on 16 vCPUs, summing to 5.0 min.", "r²SCAN0 relaxation in a fixed cell for the elastic constants, 4 runs (8 atoms, 192 k-points): from 41 s (4 steps) to 4.1 min (5 steps) on 16 vCPUs, summing to 9.2 min.", "r²SCAN single point for the elastic constants, 8 runs (8 atoms): from 3 s (192 k-points) to 5 s (243 k-points) on 4 vCPUs (AMD EPYC), summing to 30 s.", "r²SCAN single point for the elastic constants, 2 runs (8 atoms, 3,388 k-points): 8 s each on 4 vCPUs (AMD EPYC).", "r²SCAN single point for the elastic constants, 2 runs (8 atoms, 3,388 k-points): 10 to 21 s each on 16 vCPUs.", "r²SCAN0 single point for the elastic constants, 4 runs (8 atoms, 243 k-points): 17 to 40 s each on 16 vCPUs, summing to 1.7 min.", "Together these used 4.4 vCPU-hours."]}}